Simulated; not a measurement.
{"formula": "NaSr2LaTi4O12", "space_group": "P-42m", "property": "orbital make-up of the electronic states", "method": {"name": "r²SCAN, with Löwdin's projections of the states", "program": "our DFT code", "known_error": "In our tests on 61 crystals, our DFT code and VASP agreed within 0.05 eV on a centre and 1 point on a share nine times in ten, but another choice of orbitals often changes a share by 10 to 60% of itself, and typically moves a centre by 0.1 eV, or by 0.3 for an early metal's d and 0.7 for a metal's p."}, "notes": ["Our DFT code projects the states on free atoms' orbitals, made orthogonal by Löwdin's method, and our own script averages over energy, so counts and shares are approximate.", "A shell's centre is the mean energy of the middle 80% of its filled states, over all its element's atoms, and its marks are the means around their 10% and 90% points. Its count includes its share of the bonds, so a formally empty shell has one too.", "What a shell has below the lowest energy that is counted, as in the 2s bands of N, O and F, is left out, so its count can be short.", "Energies are from the valence-band top, and states are counted down to −12 eV. A shell may have gaps between its marks, so its centre is a mean and needn't be a level. Weight in a distant band can pull a mark far out, and the centre too.", "The shares of the highest filled and the lowest empty state are means over any states that are degenerate with them. Those within 0.3 eV can differ, since a flatter band nearby can outweigh that state.", "The rest of the states lies in shells that aren't named, such as most elements' outer s, or in no orbital, as between the atoms. Most metals' empty p shells aren't projected on, so their neighbours' counts and shares take in part of that weight.", "The empty d shell of Sr is projected on for the shares, and not for the counts.", "The d shells of Sr and La are wide enough to take in part of the neighbours' states, so their weight in the filled states can be too high.", "The f shell of La is empty in the free atom, so its count is mixed in from other states, and its weight in the filled states depends much on the projection.", "r²SCAN puts the empty f levels of La too low, so their share of the lowest empty states can be too high.", "The remaining notes are on the crystal's structure and ground state.", "The gap in r²SCAN is typically 20 to 30% too narrow, by our tests."], "values": {"filled_shells": {"La 5d": {"electrons_per_atom": 1.1, "centre_eV": -3.0, "lower_mark_eV": -4.3, "upper_mark_eV": -1.2}, "La 4f": {"electrons_per_atom": 0.2, "centre_eV": -1.91, "lower_mark_eV": -3.6, "upper_mark_eV": -0.7}, "Ti 3d": {"electrons_per_atom": 2.0, "centre_eV": -3.4, "lower_mark_eV": -4.4, "upper_mark_eV": -1.7}, "O 2p": {"electrons_per_atom": 5.0, "centre_eV": -2.32, "lower_mark_eV": -4.1, "upper_mark_eV": -0.6}}, "shares_within_0.3_eV_of_the_valence_band_top_percent": {"O 2p": 97, "Sr 4d": 1, "Ti 3d": 1, "the rest": 1}, "shares_within_0.3_eV_of_the_conduction_band_bottom_percent": {"Ti 3d": 93, "O 2p": 4, "La 4f": 1, "Sr 4d": 1, "La 5d": 1}, "shares_of_the_highest_filled_state_percent": {"O 2p": 98, "Sr 4d": 1, "the rest": 1}, "shares_of_the_lowest_empty_state_percent": {"Ti 3d": 96, "La 4f": 4}}, "structure": {"cell": {"a": 5.478, "c": 7.826}, "sites": [["Na", "1a", 0, 0, 0], ["Sr", "1b", 0.5, 0.5, 0.5], ["Sr", "1c", 0, 0, 0.5], ["La", "1d", 0.5, 0.5, 0], ["Ti", "4m", 0, 0.5, 0.2479], ["O", "2e", 0.5, 0, 0], ["O", "2f", 0.5, 0, 0.5], ["O", "4n", 0.223, 0.223, 0.249], ["O", "4n", 0.2871, 0.2871, 0.7545]], "relaxed_in": "r²SCAN", "starting_structure": "a calculated one from the Materials Project"}, "ground_state": {"method": "r²SCAN", "program": "our DFT code", "energy_above_hull_meV_per_atom": 14, "magnetic_order": "none"}, "run_times": {"this_property": ["Our DFT code, r²SCAN single point with density of states, 2 runs (20 atoms, 100 k-points, 700-point k-mesh for the density of states): 58 to 70 s each on 16 vCPUs (Intel Xeon).", "Of these, the runs added for the analysis of the shells (methods run: r²SCAN) used 15 vCPU-minutes.", "Of these, the runs added for the analysis of the band edges (methods run: r²SCAN) used 19 vCPU-minutes.", "A calculation may also rest on runs that weren't added for it."]}}